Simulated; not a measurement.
{"formula": "AgInF4", "space_group": "Cmmm", "property": "band gap", "method": {"name": "HSE06, without phonons or spin–orbit coupling, but for the values that name the coupling", "program": "dft", "known_error": "In our tests on 80 compounds of Cu or Ag, HSE06 missed the measured gap by 0.35 eV on average, and was usually too narrow."}, "notes": ["Coordinates of k are in the reciprocal axes of the conventional cell."], "values": {"band_gap_eV": 2.92, "gap_type": "direct", "valence_top_at": "Γ", "conduction_bottom_at": "Γ", "least_direct_gap_eV": 2.92, "band_gap_with_spin_orbit_eV": 2.87}, "structure": {"cell": {"a": 7.474, "b": 7.681, "c": 3.363}, "sites": [["Ag", "2a", 0, 0, 0], ["In", "2c", 0.5, 0, 0.5], ["F", "4h", 0.2296, 0, 0.5], ["F", "4i", 0, 0.3277, 0]], "relaxed_in": "r²SCAN", "starting_structure": "a calculated one from the Alexandria database"}, "ground_state": {"method": "r²SCAN", "program": "dft", "energy_above_hull_meV_per_atom": 60, "band_gap_eV": 1.44, "magnetic_order": "none"}, "notes_on_the_results": {"notes": ["The valence bands are as high at the zone-boundary point k = (0, 1, 0), to within 0.01 eV.", "The gap with spin–orbit coupling is HSE06's, less the 0.05 eV that the coupling takes from the gap in r²SCAN on this structure.", "The remaining notes are on the crystal's structure and ground state.", "Another structure of this formula, one from OQMD in space group P2_1/c, lies 41 meV per atom below the crystal."]}, "run_times": {"this_property": ["HSE06 single point with band energies (6 atoms, 200 k-points, bands at 4 k-points): 14 s on 16 vCPUs (AMD EPYC).", "r²SCAN+SOC single point with band energies (6 atoms, 90 k-points, with a search for the band edges over many further k-points): 5 s on 16 vCPUs (AMD EPYC).", "Together these used 5.1 vCPU-minutes.", "Of these, the runs added for a study of the band edges with spin–orbit coupling (methods run: r²SCAN+SOC) used 80 vCPU-seconds.", "A calculation may also rest on runs that weren't added for it."]}}